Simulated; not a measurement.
{"material": "rutile TiO₂ with 2 Al for Ti and 1 O vacancy in 8 formula units, in the lowest arrangement found, as a (110) film clamped to the lattice of MoO₂", "wanted": "its permittivity, soft modes and gap, as a capacitor's dielectric", "series": ["rutile TiO₂ with n times 2 Al for Ti and 1 O vacancy, in the lowest arrangement found, as a (110) film clamped to the lattice of MoO₂: the share changes", "rutile TiO₂ with 2 Al for Ti and 1 O vacancy in 8 formula units, in the lowest arrangement found, as a (110) film clamped to the lattice of an electrode: the electrode changes", "rutile TiO₂ with 2 Al for Ti and 1 O vacancy in 8 formula units, in the lowest arrangement found, as a (110) film strained towards the lattice of MoO₂: the share of the misfit changes", "rutile TiO₂ with 2 Al for Ti and 1 O vacancy in 8 formula units, in the lowest arrangement found, as a (hkl) film clamped to the lattice of MoO₂: the film's plane changes", "rutile TiO₂ with 2 M for Ti and 1 O vacancy in 8 formula units, in the lowest arrangement found, as a (110) film clamped to the lattice of MoO₂: M changes"], "method": "Plane-wave PAW DFT in VASP 6.6.1 (a patched build, r10), at 0 K and without spin, in a neutral periodic cell, Ti₆Al₂O₁₅. It has a cutoff of 600 eV, mostly the GW potentials, a correction for Pulay stress, and 16 k-points, moved a quarter of a step off Γ. The learned potential PET-MAD relaxed all 16 distinct arrangements of the added and missing atoms, and the film keeps the stress-free cell's. It then searched for distortions from 33 shaken starts, and PBEsol relaxed its lowest 2 minima and went on from the lowest. The arrangements had two searches, of which the second and longer favoured symmetric ones, and replaced the first only if PBEsol put it 3 meV per formula unit lower. As the cell repeats, its added Al atoms form endless sheets of sites under 4.7 Å apart. Each functional relaxed the atoms and the lattice itself, and went on downhill wherever a vibration at Γ was unstable, alone or with a strain, whose stiffness was taken from the learned potential. So only distortions with this cell's period were tried. The film is a bulk cell with no surfaces, which can stretch and shear out of its plane. Its strain is counted from the stress-free cell's lattice in the same functional, with the shear that its dopants' order gives it, and is positive in tension. The electrode gives only its lattice, which is relaxed in that functional without spin, in a cell that lets its Mo atoms pair. The misfit is between the two crystals' lattices, each averaged to its ideal phase's symmetry. Force constants are by central differences: along all 66 directions in PBEsol, and along the soft and polar ones (9 in r²SCAN+rVV10 and 11 in the LDA) in the others, with PBEsol's between the rest. Optical permittivities and Born charges are by perturbation theory, which VASP doesn't have for meta-GGAs. So each permittivity that is labelled r²SCAN+rVV10 has that functional's structure and forces, but PBEsol's optical part and Born charges on that structure. For fields of 1 MV/cm, the atoms are relaxed at fixed strain under the field's forces on their zero-field Born charges, with the symmetry that the field leaves. Gaps are on a finer mesh through Γ. A hybrid's is for the r²SCAN+rVV10 structure, as PBEsol's gap there plus the hybrid's change from it on a coarse mesh. The dielectric-dependent hybrid is PBE0 with its share of exact exchange set to 1 over PBEsol's mean optical permittivity there.", "definitions": "Permittivities are relative and at fixed strain, for one domain with classical ions at 0 K, and have no part from moving walls, hopping defects or carriers. a, b and c are the conventional axes of the ideal rutile structure, as this cell deforms them. Where it shears them, values along a, b and c are along the three perpendicular directions that lie nearest to them. A mean is a third of the trace. A numerical range is for every force constant being 0.1 eV/Å² stiffer or softer, and a permittivity is given as over a value where a direction that carries a dipole is too flat to resolve. The permittivity between two fields is the change in electric displacement over the change in field, each applied to the relaxed cell. An axis's soft mode is the lowest transverse vibration that gives at least a tenth of the ions' permittivity along it, or else the one that gives most. Where several give about a tenth, a slight change in the forces can change which that is. Even with no strain, a film's plane can split equal vibrations, and so their share. A negative frequency is an imaginary one. A polar distortion is one that allows a polarisation which the ions on their ideal sites wouldn't, and may be only a dopant's off-centring. Shifts are from the nearest ideal sites, less the anions' mean shift. Their polarisation has no part from the electrons, and includes that of the atoms that move around a dopant or vacancy, which isn't ferroelectricity. Space groups hold within 0.012 Å, and coordinations are Hoppe's effective ones. A cell's framework is the bonds of the cations on Ti's sites, up to 1.3 times each one's mean length. The cell counts as its phase while it keeps most of the ideal framework's bonds, gains few others, and keeps roughly its shape, so it may be tilted, distorted, or rebuilt around a dopant.", "known_errors": ["Against measurements, where the first method is judged by marks that were set beforehand. In these checks alone, a cell with any polar distortion counts as having a 1/ε of 0, since none of the measured crystals is ferroelectric.", "1/ε of rutile, anatase, SnO₂ and GeO₂ at room temperature, in r²SCAN+rVV10, PBEsol and the LDA: 7 values are off by a mean 27%, 31% and 21%, or with signs −23%, −31% and −19% (mark 20%). That misses.", "1/ε of rutile, titanates and BaZrO₃ under 50 K, in r²SCAN+rVV10, PBEsol and the LDA: 6 values are off by a mean 32%, 49% and 31%, or with signs −27%, −49% and −2.7% (mark 20%). That misses.", "1/ε between undoped oxides or their axes, in r²SCAN+rVV10, PBEsol and the LDA: 20 changes are off by 23%, 24% and 26% of their mean size (mark 50%); the sign is right in 20, 20 and 20 of 20 (mark 80%). That passes. Scored again afterwards, with each polar cell's own permittivity: 20 changes are off by 24%, 26% and 26% of their mean size; the sign is right in 20, 19 and 20 of 20.", "1/ε with doping or alloying, in rutile, perovskites and MgO, where Al in rutile has only a sign, in r²SCAN+rVV10, PBEsol and the LDA: 7 changes are off by 132%, 122% and 136% of their mean size (mark 50%); the sign is right in 8, 5 and 7 of 10 (mark 80%). That misses. Scored again afterwards, with each polar cell's own permittivity: 7 changes are off by 62%, 72% and 63% of their mean size; the sign is right in 8, 6 and 7 of 10.", "Anatase's soft mode under strain, with no measurement on strained rutile, in r²SCAN+rVV10, PBEsol and the LDA: 3 changes are off by 113%, 121% and 62% of their mean size (mark 50%); the sign is right in 3, 3 and 3 of 3 (mark 100%). That misses.", "SrTiO₃'s permittivity between ±1 MV/cm at room temperature, from a fit that is probably extrapolated, and which of two directions in rutile a field lowers more, in r²SCAN+rVV10, PBEsol and the LDA: 1 value is off by 39%, 54% and 17%, or with signs 39%, 54% and 17% (mark 30%); the sign is right in 1, 1 and 1 of 1 (mark 100%). That misses.", "Undoped oxides' soft modes at room temperature, in r²SCAN+rVV10, PBEsol and the LDA: 11 values are off by a mean 17%, 27% and 15%, or with signs −14%, −27% and −9% (mark 15%). That misses.", "Lattice constants from rutile to RuO₂, IrO₂ and SnO₂, in r²SCAN+rVV10, PBEsol and the LDA: 6 changes are off by 10%, 17% and 16% of their mean size (mark 20%); the sign is right in 6, 6 and 6 of 6 (mark 100%). That passes.", "Undoped oxides' lattice constants at room temperature, in r²SCAN+rVV10, PBEsol and the LDA: 12 values are off by a mean 0.2%, 0.3% and 1.2%, or with signs −0.2%, −0.3% and −1.2% (mark 0.5%). That passes.", "Undoped oxides' optical permittivity, which for the first method is PBEsol's on its structure, in r²SCAN+rVV10, PBEsol and the LDA: 7 values are off by a mean 15%, 16% and 15%, or with signs 15%, 16% and 15% (mark 10%). That misses.", "Undoped oxides' gaps, mostly optical ones, in HSE06, the dielectric-dependent hybrid, r²SCAN+rVV10, PBEsol and the LDA: 18 values are off by a mean 8%, 6%, 29%, 42% and 40%, or with signs −2.6%, 3.0%, −29%, −42% and −40% (mark 10%); 11 changes are off by 38%, 20%, 38%, 48% and 43% of their mean size (mark 50%); the sign is right in 10, 11, 10, 9 and 10 of 11 (mark 80%). That passes.", "Undoped rutile TiO₂ is much too soft here. Its permittivity in r²SCAN+rVV10 is about 270 along a and 440 along c, against a measured 90 and 167 at room temperature, and 115 and 251 at 4 K (Samara and Peercy). So it probably turns polar too readily with strain or dopants. In PBEsol even the stress-free crystal distorts, by its vibration at (½, ½, ¼), which the real one doesn't.", "A ferroelectric cell's permittivity is that of one frozen domain. So a dopant or strain that makes it more polar can lower it here, and yet raise it at room temperature, by bringing the Curie point nearer. No such permittivity has a check against measurements.", "A finer k-mesh moved a soft mode's force constant by up to 0.1 eV/Å² in rutile, anatase and SrTiO₃, which is about 3% of a permittivity of 100, and 30% of one of 1,000. Equivalent axes can differ by as much. Four cases were repeated whole on finer meshes, which moved their gaps by under 1%.", "In the first 63 repeats in Quantum ESPRESSO, with other potentials, PBEsol's 1/ε differed by a median 3%. Soft crystals differed more: KTaO₃'s permittivity was about 330 here and 2,500 there, and BaO's 109 and 75.", "A doped cell is one arrangement, and not an average over them. So the arrangement, and the cell's shape, can decide the sign of a change, and of a trend with the share.", "The learned potential slightly favours polar forms. Of the first 135 cells that were searched again from another seed, two ended lower, by 1 and 4 meV per formula unit. "], "doubts": ["Some of these results are doubtful; see the notes after them."], "static_permittivity_normal_to_the_film": {"r²SCAN+rVV10": 62.3, "PBEsol": 64.6, "LDA": 58.3}, "static_permittivity_along_a_b_c": {"r²SCAN+rVV10": [45.1, 42.1, 52.3], "PBEsol": [48.6, 44.2, 60.9], "LDA": [44.7, 42.7, 59.8]}, "mean_static_permittivity": {"r²SCAN+rVV10": 46.5, "PBEsol": 51.2, "LDA": 49.1}, "principal_static_permittivities": {"r²SCAN+rVV10": [24.7, 51.2, 63.6], "PBEsol": [28.0, 59.8, 65.8], "LDA": [29.0, 55.7, 62.5]}, "optical_permittivity_along_a_b_c": {"PBEsol on the r²SCAN+rVV10 structure": [5.2, 5.23, 6.42], "PBEsol": [5.2, 5.22, 6.4], "LDA": [5.3, 5.33, 6.49]}, "normal to the film": {"static_permittivity's_numerical_range": {"r²SCAN+rVV10": [59.0, 66.1], "PBEsol": [60.9, 68.9], "LDA": [55.7, 61.4]}, "permittivity_between_fields_of_±1_MV_per_cm": {"r²SCAN+rVV10": 65.4, "PBEsol": 100, "LDA": 59.9}, "polarisation_gained_in_each_field_uC_per_cm2": {"r²SCAN+rVV10": [7.05, 4.36], "PBEsol": [13.4, 4.18], "LDA": [6.11, 4.32]}, "energy_stored_in_each_field_J_per_cm3": {"r²SCAN+rVV10": [3.72, 2.02], "PBEsol": [7.91, 1.9], "LDA": [3.19, 2.04]}}, "soft_mode_along_a_b_c_per_cm": {"r²SCAN+rVV10": [88, 88, 139], "PBEsol": [84, 84, 126], "LDA": [92, 92, 126]}, "its_share_of_the_ions'_permittivity": {"r²SCAN+rVV10": [0.48, 0.48, 0.16], "PBEsol": [0.47, 0.47, 0.27], "LDA": [0.41, 0.41, 0.26]}, "the_cell's_lowest_and_highest_optical_vibration_per_cm": {"PBEsol": [84, 877]}, "gap_eV": {"r²SCAN+rVV10": 2.9, "PBEsol": 2.44, "LDA": 2.39, "HSE06": 4.11, "dielectric-dependent hybrid": 4.17}, "dielectric-dependent_hybrid's_share_of_exact_exchange": 0.178, "space_group": {"r²SCAN+rVV10": "P1, with a polar distortion", "PBEsol": "P1, with a polar distortion", "LDA": "P1, with a polar distortion"}, "a_b_c_A": {"r²SCAN+rVV10": [4.718, 4.717, 2.781], "PBEsol": [4.73, 4.721, 2.774], "LDA": [4.69, 4.681, 2.758]}, "angles_deg": {"r²SCAN+rVV10": [89.3, 89.3, 91.4], "PBEsol": [89.4, 89.4, 91.0], "LDA": [89.4, 89.4, 91.4]}, "volume_per_formula_unit_A3": {"r²SCAN+rVV10": 30.93, "PBEsol": 30.96, "LDA": 30.27}, "mean_polar_shift_of_Ti_along_a_b_c_A": {"r²SCAN+rVV10": [-0.007, -0.004, 0.022], "PBEsol": [-0.018, -0.013, 0.022], "LDA": [-0.003, -0.002, 0.023]}, "polarisation_of_the_ions'_shifts_by_formal_charges_uC_per_cm2": {"r²SCAN+rVV10": 11.5, "PBEsol": 11.6, "LDA": 9.8}, "as_a_film": {"normal_along_a_b_c": [0.71, 0.71, -0.01], "electrode's_a_c_A": {"r²SCAN+rVV10": [4.848, 2.781], "PBEsol": [4.846, 2.773], "LDA": [4.814, 2.758]}, "strain_of_a_c_that_sets_the_plane_percent": {"r²SCAN+rVV10": [6.94, -5.85], "PBEsol": [6.54, -5.91], "LDA": [6.89, -5.78]}, "mean_stress_in_the_plane_GPa": {"r²SCAN+rVV10": -5.8, "PBEsol": -5.7, "LDA": -4.4}, "energy_over_the_stress-free_cell_meV_per_formula_unit": {"r²SCAN+rVV10": 186.6, "PBEsol": 170.6, "LDA": 187.0}}, "what_explains_them_in_r²SCAN+rVV10": {"by_element": {"Al": {"mean_bond_A": 1.813, "shortest_bond_A": 1.745, "coordination": 4.6, "largest_shift_A": 0.47, "mean_PBEsol_born_charge_along_a_b_c_e": [3.12, 3.24, 3.49]}, "Ti": {"mean_bond_A": 1.907, "shortest_bond_A": 1.73, "coordination": 5.2, "largest_shift_A": 0.49, "mean_PBEsol_born_charge_along_a_b_c_e": [4.86, 4.9, 6.51]}, "O": {"largest_shift_A": 0.34, "mean_PBEsol_born_charge_along_a_b_c_e": [-2.36, -2.39, -3.07]}}, "framework's_bonds": {"ideal": 45, "lost": 1, "new": 0}, "cations_on_the_sites_beside_each_anion_vacancy": ["Al Ti Ti"], "valence_edge": {"over_the_mean_potential_at_the_oxygen_cores_eV": 122.5, "elements'_shares": {"O": 0.95, "Ti": 0.05}}, "conduction_edge": {"over_the_mean_potential_at_the_oxygen_cores_eV": 125.39, "elements'_shares": {"Ti": 0.86, "O": 0.12}}}, "changes": {"from": "rutile TiO₂ with 2 Al for Ti and 1 O vacancy in 8 formula units, in the lowest arrangement found, as a (110) film at 0% biaxial strain", "1000 over the static permittivity normal to the film": {"r²SCAN+rVV10": -16.5, "PBEsol": -19.2, "LDA": -11.6, "methods_agree_on_the_sign": "yes"}, "1000 over the mean static permittivity": {"r²SCAN+rVV10": -2.3, "PBEsol": -2.5, "LDA": -2.7, "methods_agree_on_the_sign": "yes"}, "the permittivity between fields of ±1 MV/cm normal to the film": {"r²SCAN+rVV10": 34.2, "PBEsol": 71.1, "LDA": 24.1, "methods_agree_on_the_sign": "yes"}, "the gap, in eV": {"r²SCAN+rVV10": 0.33, "PBEsol": 0.27, "LDA": 0.25, "HSE06": 0.31, "dielectric-dependent hybrid": 0.39, "methods_agree_on_the_sign": "yes"}}, "r²SCAN+rVV10_structure": {"cell_A": [[4.659, 4.656, 0.085], [4.776, -4.776, 0.0], [-4.738, 0.039, -5.604]], "fractional_positions": {"Al": "0.3692 0.8448 0.7353; 0.8721 0.3503 0.7956", "Ti": "0.1221 0.6692 0.2614; 0.3260 0.2749 0.5066; 0.5896 0.0870 0.2123; 0.9771 0.0044 0.9992; 0.7517 0.7355 0.5023; 0.4720 0.4847 0.9924", "O": "0.3630 0.1878 0.7320; 0.3726 0.5704 0.7438; 0.0568 0.7534 0.5032; 0.4450 0.7511 0.5019; 0.1325 0.3205 0.2582; 0.1343 0.9504 0.2636; 0.1787 0.4962 0.9886; 0.8770 0.0697 0.7509; 0.8781 0.6920 0.7561; 0.6152 0.2668 0.5171; 0.6205 0.4233 0.2465; 0.2954 0.9874 0.9812; 0.6836 0.9976 0.9894; 0.6225 0.8272 0.2491; 0.7997 0.5055 0.0134"}}, "notes_on_the_results": {"doubts": ["Since the film keeps the shear of its dopants' order, lengths in its plane differ by up to 1.5% in r²SCAN+rVV10 from those of an unsheared film on that electrode, whose permittivity could differ by tens of percent.", "In PBEsol a field of 1 MV/cm polarises it over 50% more than its static permittivity would, so it's probably driven into or near another form, and may not come back.", "In r²SCAN+rVV10, PBEsol and the LDA the cell is polar, so its permittivity may be a frozen ferroelectric's, and far from that at room temperature."]}, "run_times": ["a search with the learned potential PET-MAD, 3 runs (12 to 23 atoms): 35 to 105 s each on 16 vCPUs (AMD EPYC, Intel Xeon).", "a search with the learned potential PET-MAD (23 atoms): 110 s on 32 vCPUs (Intel Xeon).", "PBEsol relaxation in VASP, 11 runs (12 to 23 atoms): 138 to 349 s each on 16 vCPUs (AMD EPYC, Intel Xeon).", "PBEsol forces on displaced atoms in VASP, 16 runs (23 atoms): 676 to 3,592 s each on 16 vCPUs (AMD EPYC, Intel Xeon).", "r²SCAN+rVV10 relaxation in VASP, 3 runs (12 to 23 atoms): 631 to 969 s each on 16 vCPUs (AMD EPYC).", "PBEsol permittivity and Born charges by perturbation theory in VASP, 3 runs (23 atoms): 827 to 1,410 s each on 16 vCPUs (AMD EPYC).", "r²SCAN+rVV10 forces on displaced atoms in VASP, 10 runs (23 atoms): 606 to 865 s each on 16 vCPUs (AMD EPYC, Intel Xeon).", "r²SCAN+rVV10 relaxation under constant forces in VASP, 2 runs (23 atoms): 1,195 to 1,334 s each on 16 vCPUs (AMD EPYC).", "r²SCAN+rVV10 levels on a fine mesh in VASP (23 atoms): 506 s on 16 vCPUs (AMD EPYC).", "PBEsol relaxation under constant forces in VASP, 2 runs (23 atoms): 243 to 544 s each on 16 vCPUs (AMD EPYC).", "PBEsol levels on a fine mesh in VASP, 3 runs (23 atoms): 159 to 267 s each on 16 vCPUs (AMD EPYC, Intel Xeon).", "LDA relaxation in VASP, 3 runs (12 to 23 atoms): 231 to 377 s each on 16 vCPUs (AMD EPYC, Intel Xeon).", "LDA forces on displaced atoms in VASP, 5 runs (23 atoms): 158 to 824 s each on 16 vCPUs (AMD EPYC).", "LDA permittivity and Born charges by perturbation theory in VASP (23 atoms): 486 s on 16 vCPUs (Intel Xeon).", "LDA relaxation under constant forces in VASP, 2 runs (23 atoms): 194 to 246 s each on 16 vCPUs (AMD EPYC, Intel Xeon).", "LDA levels on a fine mesh in VASP (23 atoms): 259 s on 16 vCPUs (AMD EPYC).", "HSE06 single point in VASP, 2 runs (23 atoms): 455 to 638 s each on 32 vCPUs (AMD EPYC).", "dielectric-dependent hybrid single point in VASP (23 atoms): 465 s on 32 vCPUs (Intel Xeon)."]}